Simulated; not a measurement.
{"material": "amorphous Al₀.₉Si₀.₁O₀.₉₄N₀.₄ on 4H-SiC", "family": "amorphous insulators on GaN and silicon carbide", "design": {"channel": "4H-SiC", "host": "Al", "guest": "Si", "share": 0.1, "nitrogen": 0.3}, "what": "one periodic stack of amorphous Al₀.₉Si₀.₁O₀.₉₄N₀.₄ and 4H-SiC(0001), with two interfaces", "formula": "Al46C120H24N24O55Si125", "method": "Quenched from the melt with the learned potential PET-MAD, and partly relaxed in r²SCAN with the channel's inner planes held. The barriers use this stack's line-up, HSE06 edges for the channel, and dielectric-dependent PBE0 edges for the vibrating glass. The channel is two mirrored halves, whose backs are capped with hydrogen and face each other across a gap.", "check_against_measurements": {"summary": "Barriers for holes were compared with 18 photoemission values from three groups, mostly of simple oxides on GaN. A change of insulator within one group's values was 0.63 eV off, against 1.03 eV for predicting no change, but among the metal oxides alone it was hardly better than predicting no change. Barriers for electrons failed the same check (1.6 eV off, no better than no change), and oxynitrides, the interface's own dipole and the other properties are unchecked.", "properties": {"barrier for holes": {"bar": "missed, with an error in a change of 0.63 eV, where 0.5 was allowed and predicting no change gives 1.03", "least_change_taken_as_resolved": "0.65 eV"}}, "failed": {"barrier for electrons": "an error in a change of 1.63 eV, against a bar of 0.50 and 1.60 for predicting no change"}}, "known_limit": "Against 12 measured cases on GaN and SiC, ten of this method's conduction edges were within about 0.8 eV, as often high as low. MgO's was about 3 eV too low, and that of an oxide of Al and Ti 1.5 eV too high. So a change in the barrier for electrons between insulators was no better than predicting none.", "caveats": ["By our own rule, a cell is partly crystallised if its cations' strongest Bragg peak is over half a perfect crystal's. Glassy ones have 0.15 to 0.4 of it, and some lie between.", "The hybrid's gaps of these glasses can miss those of real films by about 2 eV either way. Silica's is 9.9 eV against a measured 8.9 (Afanas'ev and Stesmans, 2000), and MgO's barriers on GaN are 2.3 eV for holes and 0.1 for electrons, against a measured 1.2 and 2.8 (Supardan and colleagues, 2019)."], "against_photoemission": "This very pair wasn't compared. In the check's Al₂O₃ on 4H-SiC, the insulator's conduction edge over the channel's valence edge is 0.82 eV below one group's measured value, and the barrier for holes is 0.71 eV above one group's measured value. Nitrogen moves the valence edge, and this design may miss by another amount.", "quench_ps": 13.8, "partly_crystallised": false, "strongest_bragg_peak_of_the_cations": 0.192, "barriers_ev": {"electrons": 0.642, "holes": 1.832}, "r2scan_gap_at_one_k_point_ev": 2.368, "largest_force_left_ev_angstrom": 0.104, "structure_from_learned_potential": {"lattice_angstrom": [[9.228, 5.328, 0.0], [-9.228, 5.328, 0.0], [0.0, 0.0, 44.832]], "sites_fractional": [["Si", 0.9966, 0.5034, 0.6132], ["Si", 0.164, 0.8302, 0.611], ["Si", 0.0006, 0.0001, 0.6112], ["Si", 0.1652, 0.3336, 0.611], ["Si", 0.3309, 0.6666, 0.6109], ["Si", 0.3298, 0.1624, 0.6095], ["Si", 0.4997, 0.5011, 0.6122], ["Si", 0.6631, 0.8369, 0.6105], ["Si", 0.4985, 0.0004, 0.6112], ["Si", 0.6606, 0.3282, 0.6116], ["Si", 0.8299, 0.6686, 0.6114], ["Si", 0.8329, 0.1674, 0.6123], ["C", 0.1633, 0.6644, 0.5975], ["C", 0.3306, 0.9972, 0.5966], ["C", 0.1656, 0.1671, 0.5967], ["C", 0.3339, 0.5009, 0.5976], ["C", 0.4969, 0.8336, 0.5972], ["C", 0.4975, 0.3335, 0.5975], ["C", 0.6628, 0.668, 0.5976], ["C", 0.8329, 0.0011, 0.5974], ["C", 0.6662, 0.1666, 0.5971], ["C", 0.8286, 0.4982, 0.5989], ["C", 0.9991, 0.8319, 0.5966], ["C", 0.9989, 0.3367, 0.5987], ["Si", 0.1656, 0.6659, 0.5552], ["Si", 0.3326, 0.9993, 0.5548], ["Si", 0.1664, 0.1665, 0.5549], ["Si", 0.3339, 0.5002, 0.5553], ["Si", 0.4996, 0.8336, 0.555], ["Si", 0.4996, 0.3337, 0.5551], ["Si", 0.6657, 0.6667, 0.5553], ["Si", 0.8333, 0.0002, 0.5553], ["Si", 0.6668, 0.1667, 0.5553], ["Si", 0.8327, 0.4994, 0.5558], ["Si", 1.0, 0.8331, 0.5551], ["Si", 0.9997, 0.3343, 0.5558], ["C", 0.1667, 0.5, 0.5412], ["C", 0.3333, 0.8333, 0.5412], ["C", 0.1667, 1.0, 0.5412], ["C", 0.3333, 0.3333, 0.5412], ["C", 0.5, 0.6667, 0.5412], ["C", 0.5, 0.1667, 0.5412], ["C", 0.6667, 0.5, 0.5412], ["C", 0.8333, 0.8333, 0.5412], ["C", 0.6667, 1.0, 0.5412], ["C", 0.8333, 0.3333, 0.5412], ["C", 0.0, 0.6667, 0.5412], ["C", 0.0, 0.1667, 0.5412], ["Si", 0.1667, 0.5, 0.4989], ["Si", 0.3333, 0.8333, 0.4989], ["Si", 0.1667, 1.0, 0.4989], ["Si", 0.3333, 0.3333, 0.4989], ["Si", 0.5, 0.6667, 0.4989], ["Si", 0.5, 0.1667, 0.4989], ["Si", 0.6667, 0.5, 0.4989], ["Si", 0.8333, 0.8333, 0.4989], ["Si", 0.6667, 1.0, 0.4989], ["Si", 0.8333, 0.3333, 0.4989], ["Si", 0.0, 0.6667, 0.4989], ["Si", 0.0, 0.1667, 0.4989], ["C", 0.1667, 0.6667, 0.4849], ["C", 0.3333, 0.0, 0.4849], ["C", 0.1667, 0.1667, 0.4849], ["C", 0.3333, 0.5, 0.4849], ["C", 0.5, 0.8333, 0.4849], ["C", 0.5, 0.3333, 0.4849], ["C", 0.6667, 0.6667, 0.4849], ["C", 0.8333, 0.0, 0.4849], ["C", 0.6667, 0.1667, 0.4849], ["C", 0.8333, 0.5, 0.4849], ["C", 0.0, 0.8333, 0.4849], ["C", 0.0, 0.3333, 0.4849], ["Si", 0.1667, 0.6667, 0.4428], ["Si", 0.3333, 0.0, 0.4428], ["Si", 0.1667, 0.1667, 0.4428], ["Si", 0.3333, 0.5, 0.4428], ["Si", 0.5, 0.8333, 0.4428], ["Si", 0.5, 0.3333, 0.4428], ["Si", 0.6667, 0.6667, 0.4428], ["Si", 0.8333, 0.0, 0.4428], ["Si", 0.6667, 0.1667, 0.4428], ["Si", 0.8333, 0.5, 0.4428], ["Si", 0.0, 0.8333, 0.4428], ["Si", 0.0, 0.3333, 0.4428], ["C", 1.0, 0.5, 0.4289], ["C", 0.1667, 0.8333, 0.4289], ["C", 0.0, 0.0, 0.4289], ["C", 0.1667, 0.3333, 0.4289], ["C", 0.3333, 0.6667, 0.4289], ["C", 0.3333, 0.1667, 0.4289], ["C", 0.5, 0.5, 0.4289], ["C", 0.6667, 0.8333, 0.4289], ["C", 0.5, 1.0, 0.4289], ["C", 0.6667, 0.3333, 0.4289], ["C", 0.8333, 0.6667, 0.4289], ["C", 0.8333, 0.1667, 0.4289], ["Si", 1.0, 0.5, 0.3866], ["Si", 0.1667, 0.8333, 0.3866], ["Si", 0.0, 0.0, 0.3866], ["Si", 0.1667, 0.3333, 0.3866], ["Si", 0.3333, 0.6667, 0.3866], ["Si", 0.3333, 0.1667, 0.3866], ["Si", 0.5, 0.5, 0.3866], ["Si", 0.6667, 0.8333, 0.3866], ["Si", 0.5, 1.0, 0.3866], ["Si", 0.6667, 0.3333, 0.3866], ["Si", 0.8333, 0.6667, 0.3866], ["Si", 0.8333, 0.1667, 0.3866], ["C", 0.1667, 0.6667, 0.3725], ["C", 0.3333, 0.0, 0.3725], ["C", 0.1667, 0.1667, 0.3725], ["C", 0.3333, 0.5, 0.3725], ["C", 0.5, 0.8333, 0.3725], ["C", 0.5, 0.3333, 0.3725], ["C", 0.6667, 0.6667, 0.3725], ["C", 0.8333, 0.0, 0.3725], ["C", 0.6667, 0.1667, 0.3725], ["C", 0.8333, 0.5, 0.3725], ["C", 0.0, 0.8333, 0.3725], ["C", 0.0, 0.3333, 0.3725], ["H", 0.1667, 0.6667, 0.3487], ["H", 0.3333, 0.0, 0.3487], ["H", 0.1667, 0.1667, 0.3487], ["H", 0.3333, 0.5, 0.3487], ["H", 0.5, 0.8333, 0.3487], ["H", 0.5, 0.3333, 0.3487], ["H", 0.6667, 0.6667, 0.3487], ["H", 0.8333, 0.0, 0.3487], ["H", 0.6667, 0.1667, 0.3487], ["H", 0.8333, 0.5, 0.3487], ["H", 0.0, 0.8333, 0.3487], ["H", 0.0, 0.3333, 0.3487], ["Si", 0.0078, 0.5127, 0.9976], ["Si", 0.1774, 0.8432, 0.0019], ["Si", 0.0042, 0.9997, 0.9995], ["Si", 0.1666, 0.3318, 0.9991], ["Si", 0.3361, 0.6683, 0.002], ["Si", 0.3449, 0.1713, 0.9965], ["Si", 0.5023, 0.5023, 0.0001], ["Si", 0.6656, 0.8316, 0.9991], ["Si", 0.506, 0.0011, 0.0013], ["Si", 0.6768, 0.3348, 0.0004], ["Si", 0.8368, 0.6705, 0.9995], ["Si", 0.839, 0.1707, 0.9977], ["C", 0.1726, 0.6722, 0.0148], ["C", 0.3419, 0.0079, 0.0149], ["C", 0.1718, 0.1665, 0.0127], ["C", 0.3345, 0.4993, 0.0138], ["C", 0.5033, 0.8333, 0.015], ["C", 0.5073, 0.3379, 0.0127], ["C", 0.6695, 0.6684, 0.0138], ["C", 0.8358, 0.0016, 0.0121], ["C", 0.6739, 0.168, 0.014], ["C", 0.8384, 0.5055, 0.0138], ["C", 0.0035, 0.8351, 0.0136], ["C", 0.002, 0.3383, 0.0124], ["Si", 0.1674, 0.6671, 0.0565], ["Si", 0.3348, 0.002, 0.0563], ["Si", 0.1678, 0.1663, 0.0553], ["Si", 0.3331, 0.4993, 0.0562], ["Si", 0.5005, 0.8333, 0.0566], ["Si", 0.501, 0.3339, 0.0555], ["Si", 0.667, 0.6666, 0.0561], ["Si", 0.8337, 0.0008, 0.0554], ["Si", 0.6686, 0.1671, 0.0562], ["Si", 0.8343, 0.5011, 0.0559], ["Si", 0.0004, 0.8337, 0.0562], ["Si", 0.9997, 0.3341, 0.0552], ["C", 0.1667, 0.5, 0.0701], ["C", 0.3333, 0.8333, 0.0701], ["C", 0.1667, 1.0, 0.0701], ["C", 0.3333, 0.3333, 0.0701], ["C", 0.5, 0.6667, 0.0701], ["C", 0.5, 0.1667, 0.0701], ["C", 0.6667, 0.5, 0.0701], ["C", 0.8333, 0.8333, 0.0701], ["C", 0.6667, 1.0, 0.0701], ["C", 0.8333, 0.3333, 0.0701], ["C", 0.0, 0.6667, 0.0701], ["C", 0.0, 0.1667, 0.0701], ["Si", 0.1667, 0.5, 0.1123], ["Si", 0.3333, 0.8333, 0.1123], ["Si", 0.1667, 1.0, 0.1123], ["Si", 0.3333, 0.3333, 0.1123], ["Si", 0.5, 0.6667, 0.1123], ["Si", 0.5, 0.1667, 0.1123], ["Si", 0.6667, 0.5, 0.1123], ["Si", 0.8333, 0.8333, 0.1123], ["Si", 0.6667, 1.0, 0.1123], ["Si", 0.8333, 0.3333, 0.1123], ["Si", 0.0, 0.6667, 0.1123], ["Si", 0.0, 0.1667, 0.1123], ["C", 0.1667, 0.6667, 0.1264], ["C", 0.3333, 0.0, 0.1264], ["C", 0.1667, 0.1667, 0.1264], ["C", 0.3333, 0.5, 0.1264], ["C", 0.5, 0.8333, 0.1264], ["C", 0.5, 0.3333, 0.1264], ["C", 0.6667, 0.6667, 0.1264], ["C", 0.8333, 0.0, 0.1264], ["C", 0.6667, 0.1667, 0.1264], ["C", 0.8333, 0.5, 0.1264], ["C", 0.0, 0.8333, 0.1264], ["C", 0.0, 0.3333, 0.1264], ["Si", 0.1667, 0.6667, 0.1685], ["Si", 0.3333, 0.0, 0.1685], ["Si", 0.1667, 0.1667, 0.1685], ["Si", 0.3333, 0.5, 0.1685], ["Si", 0.5, 0.8333, 0.1685], ["Si", 0.5, 0.3333, 0.1685], ["Si", 0.6667, 0.6667, 0.1685], ["Si", 0.8333, 0.0, 0.1685], ["Si", 0.6667, 0.1667, 0.1685], ["Si", 0.8333, 0.5, 0.1685], ["Si", 0.0, 0.8333, 0.1685], ["Si", 0.0, 0.3333, 0.1685], ["C", 1.0, 0.5, 0.1824], ["C", 0.1667, 0.8333, 0.1824], ["C", 0.0, 0.0, 0.1824], ["C", 0.1667, 0.3333, 0.1824], ["C", 0.3333, 0.6667, 0.1824], ["C", 0.3333, 0.1667, 0.1824], ["C", 0.5, 0.5, 0.1824], ["C", 0.6667, 0.8333, 0.1824], ["C", 0.5, 1.0, 0.1824], ["C", 0.6667, 0.3333, 0.1824], ["C", 0.8333, 0.6667, 0.1824], ["C", 0.8333, 0.1667, 0.1824], ["Si", 1.0, 0.5, 0.2246], ["Si", 0.1667, 0.8333, 0.2246], ["Si", 0.0, 0.0, 0.2246], ["Si", 0.1667, 0.3333, 0.2246], ["Si", 0.3333, 0.6667, 0.2246], ["Si", 0.3333, 0.1667, 0.2246], ["Si", 0.5, 0.5, 0.2246], ["Si", 0.6667, 0.8333, 0.2246], ["Si", 0.5, 1.0, 0.2246], ["Si", 0.6667, 0.3333, 0.2246], ["Si", 0.8333, 0.6667, 0.2246], ["Si", 0.8333, 0.1667, 0.2246], ["C", 0.1667, 0.6667, 0.2387], ["C", 0.3333, 0.0, 0.2387], ["C", 0.1667, 0.1667, 0.2387], ["C", 0.3333, 0.5, 0.2387], ["C", 0.5, 0.8333, 0.2387], ["C", 0.5, 0.3333, 0.2387], ["C", 0.6667, 0.6667, 0.2387], ["C", 0.8333, 0.0, 0.2387], ["C", 0.6667, 0.1667, 0.2387], ["C", 0.8333, 0.5, 0.2387], ["C", 0.0, 0.8333, 0.2387], ["C", 0.0, 0.3333, 0.2387], ["H", 0.1667, 0.6667, 0.2626], ["H", 0.3333, 0.0, 0.2626], ["H", 0.1667, 0.1667, 0.2626], ["H", 0.3333, 0.5, 0.2626], ["H", 0.5, 0.8333, 0.2626], ["H", 0.5, 0.3333, 0.2626], ["H", 0.6667, 0.6667, 0.2626], ["H", 0.8333, 0.0, 0.2626], ["H", 0.6667, 0.1667, 0.2626], ["H", 0.8333, 0.5, 0.2626], ["H", 0.0, 0.8333, 0.2626], ["H", 0.0, 0.3333, 0.2626], ["O", 0.285, 0.1479, 0.7593], ["Al", 0.1832, 0.3615, 0.714], ["Al", 0.5365, 0.5273, 0.6917], ["O", 0.9995, 0.5326, 0.6509], ["Al", 0.181, 0.6519, 0.672], ["Al", 0.8988, 0.8319, 0.9345], ["O", 0.6889, 0.8234, 0.7557], ["N", 0.249, 0.3251, 0.8609], ["O", 0.8468, 0.8915, 0.7001], ["Al", 0.5784, 0.1055, 0.8822], ["Al", 0.812, 0.0027, 0.8819], ["O", 0.3801, 0.3624, 0.9076], ["O", 0.6439, 0.8058, 0.9631], ["O", 0.1671, 0.8284, 0.6486], ["O", 0.09, 0.175, 0.9096], ["N", 0.13, 0.7682, 0.8564], ["O", 0.3439, 0.9629, 0.8023], ["Si", 0.4927, 0.1546, 0.6637], ["O", 0.8364, 0.3849, 0.9145], ["Al", 0.8391, 0.5079, 0.9438], ["Al", 0.1822, 0.8827, 0.8992], ["O", 0.7056, 0.1233, 0.8265], ["Al", 0.116, 0.1579, 0.7729], ["Al", 0.8581, 0.5754, 0.6745], ["O", 0.5163, 1.0, 0.9656], ["N", 0.9848, 0.6406, 0.7062], ["N", 0.8155, 0.6748, 0.6489], ["Si", 0.9594, 0.722, 0.8716], ["Al", 0.7261, 0.4237, 0.8905], ["N", 0.1454, 0.9952, 0.7061], ["Al", 0.5816, 0.9447, 0.8329], ["N", 0.1768, 0.6027, 0.8005], ["O", 0.205, 0.068, 0.8289], ["N", 0.2637, 0.0678, 0.885], ["Al", 0.4893, 0.6684, 0.9458], ["N", 0.7049, 0.7016, 0.8031], ["Al", 0.7347, 0.2091, 0.9324], ["O", 0.1507, 0.3116, 0.9633], ["O", 0.8494, 0.1686, 0.9587], ["O", 0.8379, 0.6767, 0.9619], ["Al", 0.0143, 0.9905, 0.8347], ["O", 0.9254, 0.7634, 0.7517], ["Si", 0.7203, 0.3604, 0.7714], ["Al", 0.2598, 0.4834, 0.7819], ["Al", 0.6991, 0.7252, 0.8437], ["O", 0.6598, 0.4721, 0.9217], ["O", 0.838, 0.1721, 0.6482], ["Al", 0.3157, 0.7894, 0.786], ["O", 0.4898, 0.5069, 0.9622], ["O", 0.4851, 0.4807, 0.6504], ["N", 0.6593, 0.0053, 0.703], ["O", 0.9592, 0.1013, 0.8537], ["O", 0.819, 0.2954, 0.7061], ["O", 0.6345, 0.3067, 0.6486], ["N", 0.985, 0.4013, 0.8369], ["Al", 0.1591, 0.9805, 0.664], ["Al", 0.1467, 0.5995, 0.8434], ["O", 0.2918, 0.6123, 0.8653], ["Al", 0.676, 0.8541, 0.7183], ["O", 0.4929, 0.8241, 0.8023], ["O", 0.3741, 0.6649, 0.7578], ["O", 0.6643, 0.8456, 0.648], ["O", 0.2028, 0.8612, 0.9658], ["Al", 0.3356, 0.1753, 0.7194], ["Al", 0.0703, 0.2873, 0.8429], ["O", 0.832, 0.5604, 0.8655], ["N", 0.004, 0.9895, 0.6489], ["O", 0.5533, 0.5643, 0.8566], ["Al", 0.6005, 0.4927, 0.7997], ["Al", 0.8269, 0.8428, 0.661], ["N", 0.0189, 0.552, 0.9606], ["Si", 0.2389, 0.2132, 0.892], ["O", 0.3277, 0.6752, 0.6473], ["Al", 0.3835, 0.7747, 0.8881], ["O", 0.6592, 0.4773, 0.7608], ["Al", 0.0879, 0.8121, 0.7292], ["N", 0.3318, 0.1544, 0.6494], ["Al", 0.5479, 0.7123, 0.7831], ["Al", 0.2881, 0.9621, 0.8447], ["O", 0.9918, 0.9915, 0.9616], ["Al", 0.3971, 0.5126, 0.8785], ["Al", 0.8356, 0.16, 0.6861], ["O", 0.9789, 0.9912, 0.7967], ["O", 0.7041, 0.5337, 0.7017], ["Al", 0.3194, 0.3171, 0.6621], ["N", 0.8957, 0.458, 0.7567], ["O", 0.7101, 0.3374, 0.9644], ["O", 0.6801, 0.8765, 0.8544], ["O", 0.5485, 0.1475, 0.9186], ["N", 0.4818, 0.1605, 0.7009], ["N", 0.3469, 0.3501, 0.7023], ["N", 0.4981, 0.0086, 0.6491], ["Al", 0.0169, 0.1607, 0.9444], ["O", 0.8293, 0.913, 0.9119], ["O", 0.6476, 0.2783, 0.8653], ["Al", 0.3036, 0.2634, 0.8278], ["O", 0.9828, 0.0449, 0.7462], ["O", 0.3387, 0.7945, 0.6947], ["O", 0.437, 0.5187, 0.7917], ["O", 0.4595, 0.292, 0.8078], ["O", 0.3349, 0.6676, 0.9643], ["O", 0.7386, 0.1062, 0.8969], ["Al", 0.9694, 0.4893, 0.7974], ["Al", 0.7739, 0.3027, 0.8361], ["N", 0.303, 0.8322, 0.9176], ["N", 0.4502, 0.9402, 0.8613], ["Al", 0.6253, 0.1518, 0.7217], ["O", 0.4572, 0.6663, 0.9073], ["N", 0.1566, 0.516, 0.7069], ["O", 0.1797, 0.3336, 0.6471], ["N", 0.5933, 0.1911, 0.7608], ["O", 0.1681, 0.3403, 0.7536], ["O", 0.226, 0.795, 0.7491], ["O", 0.1662, 0.2832, 0.8059], ["Al", 0.845, 0.8391, 0.7764], ["Al", 0.972, 0.4633, 0.7198], ["Si", 0.0045, 0.0314, 0.7114], ["Al", 0.1934, 0.7047, 0.9481], ["Al", 0.5087, 0.8721, 0.6735], ["Al", 0.4831, 0.3581, 0.9386], ["O", 0.0179, 0.1863, 0.6989], ["O", 0.9, 0.8192, 0.8521], ["Al", 0.8151, 0.5837, 0.7363], ["Al", 0.3975, 0.0259, 0.9425], ["Al", 0.4226, 0.1373, 0.7831], ["N", 0.7644, 0.4217, 0.8072], ["Al", 0.2861, 0.6892, 0.7271], ["N", 0.99, 0.7681, 0.9083], ["N", 0.3758, 0.1802, 0.9589], ["O", 0.5499, 0.6963, 0.6993]]}, "structure_after_r2scan": {"lattice_angstrom": [[9.228, 5.328, 0.0], [-9.228, 5.328, 0.0], [0.0, 0.0, 44.832]], "sites_fractional": [["Si", 0.9955, 0.5019, 0.6131], ["Si", 0.1631, 0.8287, 0.6109], ["Si", 0.9986, 0.9985, 0.6114], ["Si", 0.1636, 0.3323, 0.6111], ["Si", 0.3303, 0.6655, 0.6109], ["Si", 0.3281, 0.1609, 0.6095], ["Si", 0.4979, 0.499, 0.6123], ["Si", 0.6611, 0.8351, 0.6105], ["Si", 0.4974, 0.9993, 0.6112], ["Si", 0.659, 0.3264, 0.6117], ["Si", 0.8284, 0.6666, 0.6117], ["Si", 0.8314, 0.166, 0.6124], ["C", 0.1627, 0.6633, 0.5975], ["C", 0.3295, 0.9962, 0.5966], ["C", 0.1638, 0.1657, 0.5968], ["C", 0.3325, 0.4998, 0.5978], ["C", 0.4958, 0.8324, 0.5972], ["C", 0.4962, 0.332, 0.5976], ["C", 0.6615, 0.6664, 0.5978], ["C", 0.8312, 0.9996, 0.5975], ["C", 0.6652, 0.1654, 0.5972], ["C", 0.8272, 0.4966, 0.599], ["C", 0.9979, 0.8305, 0.5968], ["C", 0.9977, 0.3353, 0.5988], ["Si", 0.1655, 0.6658, 0.5552], ["Si", 0.3324, 0.9991, 0.5548], ["Si", 0.166, 0.1661, 0.5549], ["Si", 0.3337, 0.5001, 0.5553], ["Si", 0.4995, 0.8334, 0.555], ["Si", 0.4993, 0.3334, 0.5552], ["Si", 0.6653, 0.6664, 0.5553], ["Si", 0.8331, 1.0, 0.5553], ["Si", 0.6667, 0.1665, 0.5553], ["Si", 0.8324, 0.499, 0.5558], ["Si", 0.9998, 0.8328, 0.5551], ["Si", 0.9995, 0.3341, 0.5558], ["C", 0.1667, 0.5, 0.5412], ["C", 0.3333, 0.8333, 0.5412], ["C", 0.1667, 1.0, 0.5412], ["C", 0.3333, 0.3333, 0.5412], ["C", 0.5, 0.6667, 0.5412], ["C", 0.5, 0.1667, 0.5412], ["C", 0.6667, 0.5, 0.5412], ["C", 0.8333, 0.8333, 0.5412], ["C", 0.6667, 1.0, 0.5412], ["C", 0.8333, 0.3333, 0.5412], ["C", 0.0, 0.6667, 0.5412], ["C", 0.0, 0.1667, 0.5412], ["Si", 0.1667, 0.5, 0.4989], ["Si", 0.3333, 0.8333, 0.4989], ["Si", 0.1667, 1.0, 0.4989], ["Si", 0.3333, 0.3333, 0.4989], ["Si", 0.5, 0.6667, 0.4989], ["Si", 0.5, 0.1667, 0.4989], ["Si", 0.6667, 0.5, 0.4989], ["Si", 0.8333, 0.8333, 0.4989], ["Si", 0.6667, 1.0, 0.4989], ["Si", 0.8333, 0.3333, 0.4989], ["Si", 0.0, 0.6667, 0.4989], ["Si", 0.0, 0.1667, 0.4989], ["C", 0.1667, 0.6667, 0.4849], ["C", 0.3333, 0.0, 0.4849], ["C", 0.1667, 0.1667, 0.4849], ["C", 0.3333, 0.5, 0.4849], ["C", 0.5, 0.8333, 0.4849], ["C", 0.5, 0.3333, 0.4849], ["C", 0.6667, 0.6667, 0.4849], ["C", 0.8333, 0.0, 0.4849], ["C", 0.6667, 0.1667, 0.4849], ["C", 0.8333, 0.5, 0.4849], ["C", 0.0, 0.8333, 0.4849], ["C", 0.0, 0.3333, 0.4849], ["Si", 0.1667, 0.6667, 0.4428], ["Si", 0.3333, 0.0, 0.4428], ["Si", 0.1667, 0.1667, 0.4428], ["Si", 0.3333, 0.5, 0.4428], ["Si", 0.5, 0.8333, 0.4428], ["Si", 0.5, 0.3333, 0.4428], ["Si", 0.6667, 0.6667, 0.4428], ["Si", 0.8333, 0.0, 0.4428], ["Si", 0.6667, 0.1667, 0.4428], ["Si", 0.8333, 0.5, 0.4428], ["Si", 0.0, 0.8333, 0.4428], ["Si", 0.0, 0.3333, 0.4428], ["C", 1.0, 0.5, 0.4289], ["C", 0.1667, 0.8333, 0.4289], ["C", 0.0, 0.0, 0.4289], ["C", 0.1667, 0.3333, 0.4289], ["C", 0.3333, 0.6667, 0.4289], ["C", 0.3333, 0.1667, 0.4289], ["C", 0.5, 0.5, 0.4289], ["C", 0.6667, 0.8333, 0.4289], ["C", 0.5, 1.0, 0.4289], ["C", 0.6667, 0.3333, 0.4289], ["C", 0.8333, 0.6667, 0.4289], ["C", 0.8333, 0.1667, 0.4289], ["Si", 1.0, 0.5, 0.3866], ["Si", 0.1667, 0.8333, 0.3866], ["Si", 0.0, 0.0, 0.3866], ["Si", 0.1667, 0.3333, 0.3866], ["Si", 0.3333, 0.6667, 0.3866], ["Si", 0.3333, 0.1667, 0.3866], ["Si", 0.5, 0.5, 0.3866], ["Si", 0.6667, 0.8333, 0.3866], ["Si", 0.5, 1.0, 0.3866], ["Si", 0.6667, 0.3333, 0.3866], ["Si", 0.8333, 0.6667, 0.3866], ["Si", 0.8333, 0.1667, 0.3866], ["C", 0.1667, 0.6667, 0.3725], ["C", 0.3333, 0.0, 0.3725], ["C", 0.1667, 0.1667, 0.3725], ["C", 0.3333, 0.5, 0.3725], ["C", 0.5, 0.8333, 0.3725], ["C", 0.5, 0.3333, 0.3725], ["C", 0.6667, 0.6667, 0.3725], ["C", 0.8333, 0.0, 0.3725], ["C", 0.6667, 0.1667, 0.3725], ["C", 0.8333, 0.5, 0.3725], ["C", 0.0, 0.8333, 0.3725], ["C", 0.0, 0.3333, 0.3725], ["H", 0.1667, 0.6667, 0.3487], ["H", 0.3333, 0.0, 0.3487], ["H", 0.1667, 0.1667, 0.3487], ["H", 0.3333, 0.5, 0.3487], ["H", 0.5, 0.8333, 0.3487], ["H", 0.5, 0.3333, 0.3487], ["H", 0.6667, 0.6667, 0.3487], ["H", 0.8333, 0.0, 0.3487], ["H", 0.6667, 0.1667, 0.3487], ["H", 0.8333, 0.5, 0.3487], ["H", 0.0, 0.8333, 0.3487], ["H", 0.0, 0.3333, 0.3487], ["Si", 0.0062, 0.5105, 0.9978], ["Si", 0.1764, 0.8419, 0.0019], ["Si", 0.0017, 0.9976, 0.9996], ["Si", 0.1647, 0.3299, 0.9993], ["Si", 0.3351, 0.667, 0.0022], ["Si", 0.3427, 0.1697, 0.9969], ["Si", 0.5007, 0.5007, 0.0003], ["Si", 0.6636, 0.8297, 0.9993], ["Si", 0.5049, 0.9999, 0.0014], ["Si", 0.6751, 0.3329, 0.0007], ["Si", 0.8348, 0.668, 0.9997], ["Si", 0.837, 0.1688, 0.9984], ["C", 0.1715, 0.6709, 0.0147], ["C", 0.3405, 0.0062, 0.015], ["C", 0.1699, 0.1648, 0.0128], ["C", 0.333, 0.4978, 0.0138], ["C", 0.502, 0.8324, 0.015], ["C", 0.5061, 0.3366, 0.0129], ["C", 0.6683, 0.6668, 0.0138], ["C", 0.8342, 0.9997, 0.0122], ["C", 0.6721, 0.1664, 0.0143], ["C", 0.8368, 0.5035, 0.0139], ["C", 0.0025, 0.8336, 0.0134], ["C", 0.0009, 0.337, 0.0127], ["Si", 0.1673, 0.667, 0.0564], ["Si", 0.3346, 0.0017, 0.0563], ["Si", 0.1674, 0.1658, 0.0553], ["Si", 0.3328, 0.499, 0.0561], ["Si", 0.5002, 0.833, 0.0565], ["Si", 0.5009, 0.3338, 0.0556], ["Si", 0.6668, 0.6662, 0.056], ["Si", 0.8332, 0.0002, 0.0554], ["Si", 0.6682, 0.1667, 0.0562], ["Si", 0.834, 0.5008, 0.0559], ["Si", 0.0002, 0.8334, 0.056], ["Si", 0.9995, 0.334, 0.0553], ["C", 0.1667, 0.5, 0.0701], ["C", 0.3333, 0.8333, 0.0701], ["C", 0.1667, 1.0, 0.0701], ["C", 0.3333, 0.3333, 0.0701], ["C", 0.5, 0.6667, 0.0701], ["C", 0.5, 0.1667, 0.0701], ["C", 0.6667, 0.5, 0.0701], ["C", 0.8333, 0.8333, 0.0701], ["C", 0.6667, 1.0, 0.0701], ["C", 0.8333, 0.3333, 0.0701], ["C", 0.0, 0.6667, 0.0701], ["C", 0.0, 0.1667, 0.0701], ["Si", 0.1667, 0.5, 0.1123], ["Si", 0.3333, 0.8333, 0.1123], ["Si", 0.1667, 1.0, 0.1123], ["Si", 0.3333, 0.3333, 0.1123], ["Si", 0.5, 0.6667, 0.1123], ["Si", 0.5, 0.1667, 0.1123], ["Si", 0.6667, 0.5, 0.1123], ["Si", 0.8333, 0.8333, 0.1123], ["Si", 0.6667, 1.0, 0.1123], ["Si", 0.8333, 0.3333, 0.1123], ["Si", 0.0, 0.6667, 0.1123], ["Si", 0.0, 0.1667, 0.1123], ["C", 0.1667, 0.6667, 0.1264], ["C", 0.3333, 0.0, 0.1264], ["C", 0.1667, 0.1667, 0.1264], ["C", 0.3333, 0.5, 0.1264], ["C", 0.5, 0.8333, 0.1264], ["C", 0.5, 0.3333, 0.1264], ["C", 0.6667, 0.6667, 0.1264], ["C", 0.8333, 0.0, 0.1264], ["C", 0.6667, 0.1667, 0.1264], ["C", 0.8333, 0.5, 0.1264], ["C", 0.0, 0.8333, 0.1264], ["C", 0.0, 0.3333, 0.1264], ["Si", 0.1667, 0.6667, 0.1685], ["Si", 0.3333, 0.0, 0.1685], ["Si", 0.1667, 0.1667, 0.1685], ["Si", 0.3333, 0.5, 0.1685], ["Si", 0.5, 0.8333, 0.1685], ["Si", 0.5, 0.3333, 0.1685], ["Si", 0.6667, 0.6667, 0.1685], ["Si", 0.8333, 0.0, 0.1685], ["Si", 0.6667, 0.1667, 0.1685], ["Si", 0.8333, 0.5, 0.1685], ["Si", 0.0, 0.8333, 0.1685], ["Si", 0.0, 0.3333, 0.1685], ["C", 1.0, 0.5, 0.1824], ["C", 0.1667, 0.8333, 0.1824], ["C", 0.0, 0.0, 0.1824], ["C", 0.1667, 0.3333, 0.1824], ["C", 0.3333, 0.6667, 0.1824], ["C", 0.3333, 0.1667, 0.1824], ["C", 0.5, 0.5, 0.1824], ["C", 0.6667, 0.8333, 0.1824], ["C", 0.5, 1.0, 0.1824], ["C", 0.6667, 0.3333, 0.1824], ["C", 0.8333, 0.6667, 0.1824], ["C", 0.8333, 0.1667, 0.1824], ["Si", 1.0, 0.5, 0.2246], ["Si", 0.1667, 0.8333, 0.2246], ["Si", 0.0, 0.0, 0.2246], ["Si", 0.1667, 0.3333, 0.2246], ["Si", 0.3333, 0.6667, 0.2246], ["Si", 0.3333, 0.1667, 0.2246], ["Si", 0.5, 0.5, 0.2246], ["Si", 0.6667, 0.8333, 0.2246], ["Si", 0.5, 1.0, 0.2246], ["Si", 0.6667, 0.3333, 0.2246], ["Si", 0.8333, 0.6667, 0.2246], ["Si", 0.8333, 0.1667, 0.2246], ["C", 0.1667, 0.6667, 0.2387], ["C", 0.3333, 0.0, 0.2387], ["C", 0.1667, 0.1667, 0.2387], ["C", 0.3333, 0.5, 0.2387], ["C", 0.5, 0.8333, 0.2387], ["C", 0.5, 0.3333, 0.2387], ["C", 0.6667, 0.6667, 0.2387], ["C", 0.8333, 0.0, 0.2387], ["C", 0.6667, 0.1667, 0.2387], ["C", 0.8333, 0.5, 0.2387], ["C", 0.0, 0.8333, 0.2387], ["C", 0.0, 0.3333, 0.2387], ["H", 0.1667, 0.6667, 0.2626], ["H", 0.3333, 0.0, 0.2626], ["H", 0.1667, 0.1667, 0.2626], ["H", 0.3333, 0.5, 0.2626], ["H", 0.5, 0.8333, 0.2626], ["H", 0.5, 0.3333, 0.2626], ["H", 0.6667, 0.6667, 0.2626], ["H", 0.8333, 0.0, 0.2626], ["H", 0.6667, 0.1667, 0.2626], ["H", 0.8333, 0.5, 0.2626], ["H", 0.0, 0.8333, 0.2626], ["H", 0.0, 0.3333, 0.2626], ["O", 0.2786, 0.141, 0.7594], ["Al", 0.1778, 0.357, 0.7143], ["Al", 0.5319, 0.5211, 0.6918], ["O", 0.9987, 0.5312, 0.6508], ["Al", 0.1788, 0.6492, 0.6716], ["Al", 0.8931, 0.8244, 0.9346], ["O", 0.682, 0.8177, 0.756], ["N", 0.2407, 0.3158, 0.8612], ["O", 0.8414, 0.8866, 0.7003], ["Al", 0.5712, 0.0958, 0.8829], ["Al", 0.8031, 0.9924, 0.8822], ["O", 0.3706, 0.3552, 0.908], ["O", 0.6401, 0.8025, 0.9634], ["O", 0.1654, 0.8261, 0.6488], ["O", 0.0811, 0.1702, 0.9098], ["N", 0.1235, 0.7597, 0.8567], ["O", 0.3372, 0.9547, 0.8024], ["Si", 0.4895, 0.152, 0.6638], ["O", 0.8307, 0.3762, 0.9149], ["Al", 0.8368, 0.5028, 0.944], ["Al", 0.1764, 0.8745, 0.8995], ["O", 0.7002, 0.114, 0.8259], ["Al", 0.1084, 0.15, 0.7732], ["Al", 0.8532, 0.571, 0.6746], ["O", 0.5165, 0.0016, 0.9655], ["N", 0.9782, 0.6347, 0.7065], ["N", 0.8133, 0.6723, 0.6492], ["Si", 0.9529, 0.7134, 0.8717], ["Al", 0.7203, 0.4139, 0.8908], ["N", 0.1399, 0.99, 0.7062], ["Al", 0.575, 0.9367, 0.8329], ["N", 0.1687, 0.5946, 0.8006], ["O", 0.198, 0.0589, 0.8295], ["N", 0.2543, 0.0596, 0.886], ["Al", 0.4867, 0.6649, 0.9459], ["N", 0.6968, 0.6925, 0.8031], ["Al", 0.726, 0.2017, 0.9336], ["O", 0.147, 0.3082, 0.9636], ["O", 0.8456, 0.1652, 0.9592], ["O", 0.8327, 0.6705, 0.9619], ["Al", 0.0067, 0.9812, 0.8349], ["O", 0.9177, 0.7556, 0.752], ["Si", 0.7132, 0.3528, 0.7715], ["Al", 0.2509, 0.4761, 0.7821], ["Al", 0.6908, 0.7156, 0.8438], ["O", 0.6538, 0.4638, 0.9217], ["O", 0.8354, 0.1692, 0.6482], ["Al", 0.3084, 0.7812, 0.7861], ["O", 0.4869, 0.5039, 0.9623], ["O", 0.4813, 0.4764, 0.6507], ["N", 0.6533, 0.9994, 0.7032], ["O", 0.9512, 0.0914, 0.8541], ["O", 0.8128, 0.2889, 0.7059], ["O", 0.6309, 0.3035, 0.6487], ["N", 0.9779, 0.3923, 0.837], ["Al", 0.1553, 0.9767, 0.6641], ["Al", 0.1392, 0.5908, 0.8436], ["O", 0.2836, 0.6032, 0.8655], ["Al", 0.6701, 0.8481, 0.7184], ["O", 0.4848, 0.8152, 0.8027], ["O", 0.367, 0.66, 0.7579], ["O", 0.6608, 0.8426, 0.6482], ["O", 0.2043, 0.8601, 0.9657], ["Al", 0.3309, 0.1698, 0.7197], ["Al", 0.0615, 0.2772, 0.8432], ["O", 0.8259, 0.5515, 0.866], ["N", 0.0002, 0.9857, 0.6493], ["O", 0.5447, 0.5556, 0.8568], ["Al", 0.591, 0.4848, 0.7995], ["Al", 0.8225, 0.8392, 0.6612], ["N", 0.0164, 0.5511, 0.9608], ["Si", 0.2299, 0.2052, 0.8925], ["O", 0.329, 0.6763, 0.6475], ["Al", 0.3773, 0.7661, 0.8881], ["O", 0.6521, 0.4697, 0.7609], ["Al", 0.0804, 0.8063, 0.7294], ["N", 0.328, 0.151, 0.6496], ["Al", 0.5401, 0.7045, 0.7831], ["Al", 0.2811, 0.9525, 0.8448], ["O", 0.9865, 0.9877, 0.9615], ["Al", 0.3884, 0.5034, 0.8788], ["Al", 0.8294, 0.1536, 0.686], ["O", 0.9713, 0.9822, 0.7969], ["O", 0.6982, 0.5258, 0.7018], ["Al", 0.3149, 0.3132, 0.6622], ["N", 0.8888, 0.4511, 0.7565], ["O", 0.7094, 0.3339, 0.9647], ["O", 0.6725, 0.8676, 0.8545], ["O", 0.5418, 0.1419, 0.9188], ["N", 0.4766, 0.1553, 0.701], ["N", 0.3418, 0.3444, 0.7027], ["N", 0.4951, 0.0065, 0.6492], ["Al", 0.0124, 0.1585, 0.9449], ["O", 0.8189, 0.8972, 0.9112], ["O", 0.6428, 0.2683, 0.8655], ["Al", 0.2959, 0.2542, 0.828], ["O", 0.9769, 0.0388, 0.7462], ["O", 0.3338, 0.79, 0.6949], ["O", 0.4281, 0.5112, 0.7916], ["O", 0.4523, 0.2845, 0.8079], ["O", 0.3331, 0.665, 0.9644], ["O", 0.7297, 0.0946, 0.8977], ["Al", 0.9611, 0.4797, 0.7975], ["Al", 0.7675, 0.2924, 0.8361], ["N", 0.2991, 0.8257, 0.9176], ["N", 0.4434, 0.9322, 0.8614], ["Al", 0.6198, 0.1457, 0.7217], ["O", 0.4499, 0.6581, 0.9075], ["N", 0.1517, 0.5117, 0.7068], ["O", 0.1768, 0.3312, 0.6472], ["N", 0.5861, 0.1833, 0.7608], ["O", 0.1605, 0.3337, 0.7538], ["O", 0.2183, 0.789, 0.7492], ["O", 0.1576, 0.2733, 0.8061], ["Al", 0.8367, 0.8307, 0.7766], ["Al", 0.9657, 0.4566, 0.7196], ["Si", 0.999, 0.0262, 0.7115], ["Al", 0.1912, 0.7008, 0.9484], ["Al", 0.5026, 0.8675, 0.6731], ["Al", 0.4768, 0.3539, 0.9387], ["O", 0.0115, 0.1809, 0.6993], ["O", 0.8926, 0.8091, 0.852], ["Al", 0.809, 0.5758, 0.7364], ["Al", 0.3915, 0.0221, 0.9432], ["Al", 0.4158, 0.1295, 0.7833], ["N", 0.7584, 0.412, 0.8073], ["Al", 0.2793, 0.6841, 0.7272], ["N", 0.9844, 0.7594, 0.9086], ["N", 0.3735, 0.1779, 0.9593], ["O", 0.5456, 0.689, 0.6998]]}, "definitions": "The barrier for holes is the channel's valence edge less the insulator's, and that for electrons is the insulator's conduction edge less the channel's. By our own rule, the glass's valence edge passes over one filled level for every 20 anions, which in oxides usually puts it 0.2 to 0.7 eV under the highest, and with nitrogen can put it further. Its conduction edge passes over up to as many empty levels that are spread over fewer than ten atoms.", "run_times": ["r²SCAN and HSE06 on the channel's crystal (8 atoms): 8 s on 16 vCPUs (Intel Xeon).", "melt, quench and vibrations of the glass with PET-MAD, 6 runs (129 atoms): 1,399 to 3,285 s each on 4 vCPUs (AMD EPYC, Intel Xeon).", "r²SCAN relaxation of the glass in the DFT code, 6 runs (129 atoms): 130 to 382 s each on 16 vCPUs (Intel Xeon).", "levels of the glass in the DFT code, once with HSE06 and twice with dielectric-dependent PBE0, 6 runs (129 atoms): 133 to 316 s each on 16 vCPUs (AMD EPYC, Intel Xeon).", "melt and quench of the insulator on the channel with PET-MAD, 10 runs (298 atoms): 818 to 1,655 s each on 16 vCPUs (AMD EPYC, Intel Xeon).", "r²SCAN relaxation of the stack in the DFT code, 10 runs (394 atoms): 141 to 521 s each on 16 vCPUs (AMD EPYC, Intel Xeon)."]}